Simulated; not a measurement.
{"material": "amorphous PrYO₃ on 4H-SiC", "family": "amorphous insulators on GaN and silicon carbide", "design": {"channel": "4H-SiC", "host": "Y", "guest": "Pr", "share": 0.5, "nitrogen": 0}, "what": "one cell of amorphous PrYO₃", "formula": "Pr19Y19O57", "method": "Quenched from the melt with the learned potential PET-MAD, which also gave the vibrations, and relaxed with its cell in r²SCAN (our DFT code). The gap with vibrations is from one snapshot, so its difference from the gap at rest is noisy. A gap is at Γ. It passes over one filled level for every 20 anions, and up to as many empty ones that are spread over fewer than ten atoms. The optical permittivity is from r²SCAN in VASP.", "check_against_measurements": {"summary": "Barriers for holes were compared with 18 photoemission values from three groups, mostly of simple oxides on GaN. A change of insulator within one group's values was 0.63 eV off, against 1.03 eV for predicting no change, but among the metal oxides alone it was hardly better than predicting no change. Barriers for electrons failed the same check (1.6 eV off, no better than no change), and oxynitrides, the interface's own dipole and the other properties are unchecked.", "properties": {"barrier for holes": {"bar": "missed, with an error in a change of 0.63 eV, where 0.5 was allowed and predicting no change gives 1.03", "least_change_taken_as_resolved": "0.65 eV"}}, "failed": {"barrier for electrons": "an error in a change of 1.63 eV, against a bar of 0.50 and 1.60 for predicting no change"}}, "known_limit": "Against 12 measured cases on GaN and SiC, ten of this method's conduction edges were within about 0.8 eV, as often high as low. MgO's was about 3 eV too low, and that of an oxide of Al and Ti 1.5 eV too high. So a change in the barrier for electrons between insulators was no better than predicting none. Where our DFT code holds a lanthanide's 4f shell in the core, it uses pslibrary's PAW files with an added f projector. That projector was set by agreement with VASP, so a repeat in VASP isn't wholly independent.", "caveats": ["The learned potential treated Pr as La. DFT has Pr with its 4f shell in the core, so the edges leave out any 4f levels.", "By our own rule, a cell is partly crystallised if its cations' strongest Bragg peak is over half a perfect crystal's. Glassy ones have 0.15 to 0.4 of it, and some lie between.", "The hybrid's gaps of these glasses can miss those of real films by about 2 eV either way. Silica's is 9.9 eV against a measured 8.9 (Afanas'ev and Stesmans, 2000), and MgO's barriers on GaN are 2.3 eV for holes and 0.1 for electrons, against a measured 1.2 and 2.8 (Supardan and colleagues, 2019)."], "quench_ps": 13.8, "partly_crystallised": false, "density_g_cm3": 5.298, "optical_permittivity_zz": 3.754, "gap_ev": {"r2scan": 3.462, "hse06": 4.414, "dielectric_dependent_pbe0": 5.287, "dielectric_dependent_pbe0_with_vibrations": 4.959}, "cations": {"Pr": {"anions_around": 6.368, "median_bond_angstrom": 2.429}, "Y": {"anions_around": 5.632, "median_bond_angstrom": 2.251}}, "largest_force_left_ev_angstrom": 0.04, "structure_from_learned_potential": {"lattice_angstrom": [[11.888, 0.0, 0.0], [0.0, 11.888, 0.0], [0.0, 0.0, 11.888]], "sites_fractional": [["Pr", 0.5443, 0.5989, 0.2197], ["O", 0.4202, 0.9206, 0.7571], ["Pr", 0.7429, 0.3265, 0.8049], ["Pr", 0.9215, 0.5587, 0.7027], ["O", 0.4251, 0.1928, 0.2297], ["Pr", 0.3499, 0.3103, 0.39], ["Pr", 0.2538, 0.9436, 0.8796], ["O", 0.0799, 0.423, 0.4793], ["O", 0.1117, 0.0911, 0.8976], ["Y", 0.8628, 0.8366, 0.5913], ["O", 0.5816, 0.9537, 0.5893], ["O", 0.8293, 0.8677, 0.402], ["O", 0.2915, 0.4049, 0.8102], ["Y", 0.3411, 0.8186, 0.3811], ["O", 0.5834, 0.1759, 0.7302], ["Pr", 0.4089, 0.0426, 0.5888], ["O", 0.6943, 0.9697, 0.2068], ["Pr", 0.2117, 0.258, 0.9226], ["O", 0.8961, 0.756, 0.7625], ["O", 0.8835, 0.0141, 0.9346], ["O", 0.1522, 0.1533, 0.1216], ["Y", 0.7911, 0.8707, 0.8715], ["O", 0.525, 0.6646, 0.8052], ["Y", 0.0647, 0.2485, 0.2616], ["Pr", 0.3626, 0.5862, 0.8732], ["Y", 0.29, 0.0683, 0.2067], ["O", 0.5597, 0.4038, 0.8526], ["Y", 0.5134, 0.0592, 0.8569], ["O", 0.5524, 0.1528, 0.0041], ["O", 0.9743, 0.1598, 0.4065], ["O", 0.3587, 0.3607, 0.5846], ["Y", 0.5693, 0.1187, 0.3192], ["O", 0.1915, 0.3915, 0.2708], ["O", 0.0932, 0.1694, 0.6244], ["Pr", 0.5276, 0.8849, 0.1192], ["O", 0.1645, 0.6222, 0.173], ["O", 0.7869, 0.2778, 0.9805], ["O", 0.4814, 0.1737, 0.4715], ["Y", 0.8067, 0.345, 0.1518], ["Y", 0.6345, 0.8631, 0.4217], ["O", 0.0248, 0.9169, 0.5318], ["O", 0.6326, 0.7248, 0.0851], ["Pr", 0.8076, 0.7774, 0.1782], ["O", 0.8305, 0.4514, 0.5623], ["O", 0.7938, 0.5083, 0.8399], ["Pr", 0.0333, 0.8122, 0.3492], ["O", 0.9265, 0.6543, 0.2945], ["O", 0.1869, 0.7073, 0.4261], ["Y", 0.7031, 0.0948, 0.611], ["O", 0.8042, 0.9701, 0.7056], ["O", 0.7101, 0.069, 0.4315], ["O", 0.9507, 0.3998, 0.2523], ["Pr", 0.1874, 0.4456, 0.6415], ["O", 0.9085, 0.1617, 0.1674], ["O", 0.7025, 0.7421, 0.5689], ["O", 0.6343, 0.9418, 0.9381], ["O", 0.2655, 0.9388, 0.5185], ["Pr", 0.9847, 0.0668, 0.7535], ["O", 0.0181, 0.3865, 0.7146], ["Y", 0.2912, 0.4866, 0.1529], ["O", 0.4684, 0.7678, 0.5019], ["O", 0.4809, 0.9492, 0.3239], ["O", 0.9564, 0.6835, 0.5364], ["O", 0.8696, 0.7594, 0.9962], ["Y", 0.2417, 0.7828, 0.1191], ["Y", 0.1227, 0.0671, 0.4834], ["O", 0.2162, 0.1612, 0.3565], ["Pr", 0.7988, 0.6072, 0.4424], ["Y", 0.5393, 0.7852, 0.6646], ["O", 0.8411, 0.2036, 0.6725], ["Pr", 0.512, 0.3194, 0.092], ["O", 0.6738, 0.231, 0.2076], ["Pr", 0.0454, 0.7364, 0.9018], ["Pr", 0.6467, 0.577, 0.9415], ["O", 0.3518, 0.9529, 0.0591], ["O", 0.1111, 0.8767, 0.0208], ["Pr", 0.149, 0.7747, 0.6093], ["O", 0.6718, 0.7047, 0.3231], ["O", 0.2093, 0.904, 0.2663], ["O", 0.671, 0.4706, 0.1198], ["O", 0.4029, 0.7447, 0.2132], ["O", 0.1299, 0.6215, 0.7325], ["O", 0.3175, 0.3428, 0.0464], ["Y", 0.4406, 0.3129, 0.7415], ["O", 0.9492, 0.9263, 0.208], ["O", 0.2598, 0.7345, 0.9351], ["O", 0.354, 0.1592, 0.8178], ["Y", 0.0205, 0.0311, 0.0633], ["Y", 0.8503, 0.0463, 0.3159], ["Pr", 0.7351, 0.0992, 0.0498], ["O", 0.1064, 0.8821, 0.7714], ["Y", 0.0699, 0.5248, 0.3209], ["O", 0.442, 0.5511, 0.0419], ["O", 0.4328, 0.4417, 0.2635], ["Y", 0.9544, 0.3034, 0.5568]]}, "structure_after_r2scan": {"lattice_angstrom": [[11.868, 0.275, 0.218], [0.275, 11.864, 0.505], [0.218, 0.505, 11.781]], "sites_fractional": [["Pr", 0.5484, 0.5819, 0.2232], ["O", 0.4215, 0.9432, 0.7595], ["Pr", 0.7301, 0.346, 0.7815], ["Pr", 0.941, 0.5625, 0.7353], ["O", 0.4189, 0.1936, 0.2155], ["Pr", 0.3333, 0.3064, 0.3723], ["Pr", 0.2551, 0.9913, 0.8818], ["O", 0.0787, 0.4272, 0.4676], ["O", 0.0995, 0.1204, 0.8967], ["Y", 0.8558, 0.8367, 0.5985], ["O", 0.6039, 0.9581, 0.588], ["O", 0.8184, 0.8482, 0.4087], ["O", 0.297, 0.4243, 0.7554], ["Y", 0.3418, 0.8011, 0.4004], ["O", 0.5904, 0.1919, 0.7115], ["Pr", 0.4142, 0.0179, 0.5638], ["O", 0.6905, 0.9575, 0.2113], ["Pr", 0.1913, 0.2974, 0.8694], ["O", 0.9217, 0.7634, 0.7698], ["O", 0.8853, 0.9972, 0.9452], ["O", 0.1544, 0.1282, 0.1249], ["Y", 0.7997, 0.8606, 0.8859], ["O", 0.5033, 0.6751, 0.8214], ["Y", 0.0642, 0.2348, 0.2422], ["Pr", 0.3501, 0.5616, 0.8693], ["Y", 0.2984, 0.057, 0.214], ["O", 0.5413, 0.414, 0.8192], ["Y", 0.5176, 0.0745, 0.8447], ["O", 0.5485, 0.1622, 0.9863], ["O", 0.9758, 0.1437, 0.3874], ["O", 0.36, 0.3959, 0.5388], ["Y", 0.5682, 0.1208, 0.311], ["O", 0.1804, 0.3831, 0.2422], ["O", 0.0894, 0.1596, 0.6214], ["Pr", 0.5336, 0.878, 0.1227], ["O", 0.1555, 0.6424, 0.2352], ["O", 0.7883, 0.2685, 0.9541], ["O", 0.4724, 0.1778, 0.4615], ["Y", 0.8024, 0.333, 0.1216], ["Y", 0.6303, 0.8556, 0.4258], ["O", 0.0127, 0.9101, 0.5185], ["O", 0.642, 0.7171, 0.0865], ["Pr", 0.809, 0.7698, 0.1943], ["O", 0.8369, 0.453, 0.6112], ["O", 0.7917, 0.5126, 0.8508], ["Pr", 0.0447, 0.777, 0.362], ["O", 0.9141, 0.6399, 0.3137], ["O", 0.2172, 0.6876, 0.4871], ["Y", 0.7124, 0.104, 0.602], ["O", 0.8069, 0.9703, 0.7125], ["O", 0.716, 0.0853, 0.4201], ["O", 0.9434, 0.3855, 0.2138], ["Pr", 0.2037, 0.502, 0.5919], ["O", 0.9006, 0.1458, 0.1568], ["O", 0.7028, 0.7343, 0.5974], ["O", 0.6363, 0.944, 0.9378], ["O", 0.2562, 0.9274, 0.5233], ["Pr", 0.9754, 0.0677, 0.7646], ["O", 0.0595, 0.3932, 0.7237], ["Y", 0.2795, 0.5064, 0.137], ["O", 0.4684, 0.7992, 0.5301], ["O", 0.4718, 0.954, 0.3309], ["O", 0.9595, 0.6772, 0.5551], ["O", 0.8893, 0.7497, 0.0141], ["Y", 0.251, 0.785, 0.1341], ["Y", 0.1154, 0.0596, 0.481], ["O", 0.2155, 0.1521, 0.3519], ["Pr", 0.7955, 0.6084, 0.4771], ["Y", 0.5447, 0.7986, 0.69], ["O", 0.8443, 0.2083, 0.6733], ["Pr", 0.5003, 0.3258, 0.0764], ["O", 0.6629, 0.2254, 0.1817], ["Pr", 0.067, 0.7446, 0.921], ["Pr", 0.6325, 0.5832, 0.9444], ["O", 0.3582, 0.9462, 0.0597], ["O", 0.1375, 0.8841, 0.0191], ["Pr", 0.1383, 0.7939, 0.6335], ["O", 0.6577, 0.6892, 0.3427], ["O", 0.213, 0.8876, 0.2838], ["O", 0.6615, 0.4576, 0.1115], ["O", 0.4129, 0.7365, 0.2258], ["O", 0.148, 0.6316, 0.7618], ["O", 0.2878, 0.3938, 0.9983], ["Y", 0.44, 0.3244, 0.6987], ["O", 0.9585, 0.9019, 0.2174], ["O", 0.2332, 0.6552, 0.005], ["O", 0.3485, 0.179, 0.8063], ["Y", 0.0218, 0.0245, 0.0677], ["Y", 0.8584, 0.0313, 0.3172], ["Pr", 0.7281, 0.0961, 0.0401], ["O", 0.1213, 0.9055, 0.7849], ["Y", 0.0441, 0.5006, 0.2969], ["O", 0.4547, 0.5408, 0.0394], ["O", 0.4198, 0.4381, 0.2483], ["Y", 0.9793, 0.3153, 0.5864]]}, "run_times": ["r²SCAN and HSE06 on the channel's crystal in our DFT code (8 atoms): 8 s on 16 vCPUs (Intel Xeon).", "melt, quench and vibrations of the glass with PET-MAD, 6 runs (95 atoms): 1,879 to 1,915 s each on 4 vCPUs (AMD EPYC).", "r²SCAN relaxation of the glass in our DFT code, 6 runs (95 atoms): 164 to 748 s each on 16 vCPUs (AMD EPYC, Intel Xeon).", "levels of the glass in our DFT code, once with HSE06 and twice with dielectric-dependent PBE0, 6 runs (95 atoms): 259 to 414 s each on 16 vCPUs (AMD EPYC).", "melt and quench of the insulator on the channel with PET-MAD, 10 runs (270 atoms): 901 to 5,745 s each on 16 vCPUs (AMD EPYC, Intel Xeon).", "r²SCAN relaxation of the stack in our DFT code, 10 runs (366 atoms): 202 to 767 s each on 16 vCPUs (AMD EPYC, Intel Xeon)."]}